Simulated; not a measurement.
{"formula": "Mo3Si", "space_group": "Pm-3n", "property": "relaxed structure and ground state", "method": {"name": "vdW-DF2", "program": "VASP 6.6.1", "in_general": "The crystal is relaxed with density functional theory in VASP, a plane-wave PAW code, using vdW-DF2, a nonlocal van der Waals functional, with spin. DFT starts from a learned potential's guess (PET-MAD or PET-OMat) where that lies near the starting structure, and from the starting structure too where the guess goes far. A few collinear magnetic orders are tried wherever a moment survives, and the relaxation keeps the starting symmetry unless such an order lowers it. All this is at 0 K, for perfectly ordered crystals, without zero-point energy, spin–orbit coupling or a Hubbard U. VASP gives the energies, forces and stresses, and our own optimiser moves the atoms and the cell, with the stress corrected for the finite cutoff."}, "structure": {"cell": {"a": 5.005}, "sites": [["Mo", "6c", 0.25, 0, 0.5], ["Si", "2a", 0, 0, 0]], "relaxed_in": "vdW-DF2", "starting_structure": "a measured one from the Crystallography Open Database", "before_relaxation": {"space_group": "Pm-3n", "cell": {"a": 4.889}, "sites": [["Mo", "6c", 0.25, 0, 0.5], ["Si", "2a", 0, 0, 0]]}}, "values": {"volume_Å3_per_atom": 15.67, "density_g_per_cm3": 8.37, "formation_energy_eV_per_atom": -0.106, "band_gap_eV": 0.0, "magnetic_order": "none"}, "measured": ["Measured at an unlisted temperature: a = 4.889 Å (Dopovidi Akademii Nauk Ukrains'koi RSR, Seriya A: Fiziko-Tekhnichni ta Matematichni Nauki, page 553, 1970; COD 1539541). The relaxed volume is 7.3% larger."], "notes_on_the_results": {"notes": ["Relaxed Mo₃Si: space group Pm-3n, 8 atoms in the primitive cell, 15.67 Å³ per atom, 8.37 g/cm³", "Neighbours: Mo has 10 Mo (2 at 2.50 and 8 at 3.06 Å) and 4 Si at 2.80 Å. Si has 12 Mo at 2.80 Å [icosahedron].", "Formation energy: −0.106 eV per atom, from bcc Mo (space group Im-3m) and Si (space group Fd-3m).", "Magnetism: no moments. No lower state came from starting with parallel spins.", "Band gap (vdW-DF2): none, so it is a metal. The density of states at the Fermi level, averaged over about 0.1 eV, is 0.54 per eV per atom."]}, "run_times": {"this_calculation": ["VASP, vdW-DF2 single point, 4 runs (8 atoms): from 24 s (256 k-points, light settings) to 86 s (54 k-points, spin-polarised, light settings) on 16 vCPUs, summing to 3.3 min.", "The learned potential PET-OMat, finite-difference Hessian to precondition DFT's relaxation (8 atoms): 8 s on 4 vCPUs (AMD EPYC).", "VASP, vdW-DF2 relaxation (8 atoms, 256 k-points, 3 steps): 1.9 min on 16 vCPUs (AMD EPYC).", "VASP, vdW-DF2 single point with band energies (8 atoms, 500 k-points, bands at 44 k-points): 55 s on 16 vCPUs (Intel Xeon).", "Together these used 99 vCPU-minutes."]}}